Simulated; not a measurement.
{"formula": "Na2BaCeCl8", "space_group": "P2/m", "property": "Bader charges", "method": {"name": "r²SCAN+rVV10, with Bader's analysis of the density", "program": "our DFT code", "known_error": "In our tests on over 100 crystals, our DFT code's and VASP's mean charges of an element differed by 0.01 e in the median, and by about 0.3 e at most, in perchlorates, where our DFT code's match a calculation with all the electrons."}, "notes": ["Sites are numbered by element in the order of the structure's list, and are given only where an element's atoms differ by 0.05 e or more.", "A Bader charge is not an oxidation state: in a salt it's usually smaller, and in an alloy it also counts how the atoms share the space.", "Our own script averages the atoms' charges, and gives any maximum of the density on a bond between two like atoms of a non-metal or metalloid to those atoms."], "caution": "The crystal's structure or ground state is in some doubt; see the notes after the results.", "structure": {"cell": {"a": 6.915, "b": 9.596, "c": 4.899, "beta": 94.64}, "sites": [["Na", "2i", 0, 0.2369, 0], ["Ba", "1g", 0.5, 0, 0.5], ["Ce", "1h", 0.5, 0.5, 0.5], ["Cl", "2m", 0.2365, 0, 0.9692], ["Cl", "2n", 0.2748, 0.5, 0.9866], ["Cl", "4o", 0.2542, 0.2803, 0.4873]], "relaxed_in": "r²SCAN+rVV10", "starting_structure": "a calculated one from the Alexandria database"}, "values": {"mean_charges_e": {"Na": 0.9, "Ba": 1.61, "Ce": 2.24, "Cl": -0.71}, "charges_of_unlike_sites_e": {"Cl1": -0.82, "Cl2": -0.66, "Cl3": -0.68}, "mean_basin_volumes_Å3": {"Na": 10.0, "Ba": 25.7, "Ce": 17.9, "Cl": 31.6}}, "ground_state": {"method": "r²SCAN+rVV10", "program": "our DFT code", "energy_above_hull_meV_per_atom": 65, "magnetic_order": "none"}, "notes_on_the_results": {"notes": ["The basins leave out 2% of the cell, where the density is under 0.001 electrons per bohr³.", "The remaining notes are on the crystal's structure and ground state.", "The crystal's relaxation moved far from the starting structure.", "At its size, the gap in r²SCAN+rVV10 is typically 20 to 40% too narrow, by our tests, and can be under half the real one."]}, "run_times": {"this_property": ["Our DFT code, r²SCAN+rVV10 single point with Bader charges (12 atoms, 120 k-points): 29 s on 16 vCPUs (Intel Xeon)."]}}